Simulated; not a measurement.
{"formula": "RbBa2PaO5", "space_group": "Immm", "property": "band gap", "method": {"name": "HSE06, without phonons or spin–orbit coupling, but for the values that name the coupling", "program": "dft", "known_error": "In our three tests on gaps that end in an empty f level, HSE06 without spin–orbit coupling lay 0 to 1.1 eV above the measured optical gap."}, "notes": ["HSE06's band edges were sought on its k-mesh, at points where the ground state's bands lie at or near their edges, and where its own levels pointed to a narrower gap. So a place that symmetry doesn't fix is usually taken from those bands, and is only rough.", "The change that spin–orbit coupling makes to the gap is from HSE06 made self-consistent with it.", "Coordinates of k are in the reciprocal axes of the conventional cell.", "The remaining notes are on the crystal's structure and ground state.", "Few compounds of Pa have been made, so a missing competing phase is likelier than usual."], "values": {"band_gap_eV": 4.47, "gap_type": "indirect", "valence_top_at": "zone-boundary point k = (0, 0, 1)", "conduction_bottom_at": "Γ", "least_direct_gap_eV": 4.69, "least_direct_gap_at": "near k = (0.23, 0, 1)", "band_gap_with_spin_orbit_eV": 4.17, "least_direct_gap_with_spin_orbit_eV": 4.45}, "structure": {"cell": {"a": 4.432, "b": 6.614, "c": 12.456}, "sites": [["Rb", "2a", 0, 0, 0], ["Ba", "4j", 0.5, 0, 0.2739], ["Pa", "2c", 0.5, 0.5, 0], ["O", "2d", 0.5, 0, 0.5], ["O", "8l", 0, 0.2173, 0.3689]], "relaxed_in": "r²SCAN", "starting_structure": "a calculated one from the Alexandria database"}, "ground_state": {"method": "r²SCAN", "program": "dft", "energy_above_hull_meV_per_atom": 11, "band_gap_eV": 3.32, "band_gap_with_spin_orbit_eV": 3.04, "magnetic_order": "none"}, "run_times": {"this_property": ["HSE06 single point with band energies, 2 runs (9 atoms): 37 s (32 k-points, bands at 2 k-points) and 44 s (36 k-points, bands at 5 k-points) on 16 vCPUs (AMD EPYC).", "HSE06+SOC single point with band energies (9 atoms, 32 k-points, bands at 2 k-points): 2.8 min on 16 vCPUs (AMD EPYC).", "Together these used 67 vCPU-minutes."]}}